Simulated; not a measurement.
{"step": "CH2NC* → CHNC* + H*", "face": "Ru(0001)", "about": "Part of a network of reactions for the thermal atomic layer deposition of Ru on itself. The slab was cut from the crystal at rev-vdW-DF2's lattice (a = 2.711, c = 4.276 Å), and is 6.4 Å thick, with its lowest 50% of atoms held. In rev-vdW-DF2's tests of this slab with Cl, CO and an adatom, a finer k-mesh than the energies' moved an energy of adsorption by up to 0.01 eV (0.5%), a wider cell (where the site was the same) by 0.01 eV (0.6%), and more held layers by 0.07 eV (3.3%), where the percentages are of those energies' mean size.", "method": "Plane-wave PAW DFT in our DFT code. rev-vdW-DF2 made the structures and vibrations, from starts that learned potentials proposed, and r²SCAN+rVV10, optB88-vdW and RPBE are single points on those structures. optB88-vdW is close kin to rev-vdW-DF2, so their agreement shows little, and RPBE has no dispersion, so it binds large fragments too weakly. A star marks what is adsorbed. Each fragment is alone in its cell on a clean face, where a film that grows is crowded and rough. Energies are electronic, with no zero-point energy unless they say so. The slab is Ru64, with its lowest 32 atoms held, in a cell of 1.02 nm² by 22.5 Å, with a dipole correction. Its k-mesh is 2×2 shifted for structures and 3×3 shifted for energies, which are extrapolated from a Gaussian smearing of 0.2 eV. Each energy had a search for lower electronic states. rev-vdW-DF2's also tested for a magnet, and the other methods have spin only where it found one. Wavenumbers are with the slab held still, so by the reduced mass the stretch of a bond to one of its atoms is too low, by up to about half where that atom is much the lighter. Reactants and products are each at their lowest found, and apart, from runs that aren't among those timed here. Atoms count as bonded within 1.22 times the sum of their covalent radii plus 0.1 Å, and hollows of different stacking aren't told apart.", "search": "The learned potential PET-MAD began 18 scans and 40 guesses with the bonds half made, and refined the lowest, which it also tried at 24 other places. Another learned potential climbed from 32 copies of the lowest tops. DFT tried 1 of the lowest paths, and a lower one may exist. Moves between sites and conformers are taken to be faster than the step. One calculator jumped between all these structures, which is the likely cause of any warning on its trajectory's energy.", "known_errors": ["Against 15 barriers of small molecules on Ru, Rh, Ir and NiAl, derived from measurements (three are those of functionals that match molecular beams, one of them RPBE), the mean absolute error was 0.41 eV (46% of the mean size) in rev-vdW-DF2, 0.50 (55%) in r²SCAN+rVV10, 0.35 (39%) in optB88-vdW and 0.16 (18%) in RPBE. On average rev-vdW-DF2 put the 7 from the gas 0.56 eV (77%) too low, the 5 splittings on the surface 0.29 eV (31%) too low and the 3 recombinations 0.28 eV (22%) too high. In rev-vdW-DF2, 29 differences between them of over 0.2 eV (0.87 on average) were 58% off, and 86% had the right sign. So rev-vdW-DF2 missed our pass mark (0.2 eV and 25%, with differences under 50% off and 85% right in sign). RPBE met it. Trends between faces are barely tested. No measured case had a halogen, a precursor or a large ligand, or was on Mo or a silicide.", "A random 162 steps were searched again on PET-MAD alone, about three times as hard and from another seed. In rev-vdW-DF2 its top was over 0.1 eV lower (about 14% of a typical barrier) in 24, and that much higher in 11. Only 10 of the lower ones were converged saddles that lead to the products, and those were at most 0.5 eV lower.", "As a test of the program alone, VASP made r²SCAN+rVV10 single points on the same structures for 1099 steps of smaller fragments without spin. Its barriers differed from our DFT code's by a mean 0.004 eV (0.6% of their mean size), and by at most 0.03."], "outcome": "The top is a saddle that was converged on DFT's forces, with a negative curvature along its mode. DFT relaxations from its two sides gave the structures before and after it. Those could stop at 0.05 eV/Å, so either may be a shelf and no true minimum.", "top_above_the_reactants_eV": {"rev-vdW-DF2": 0.43, "r²SCAN+rVV10": 0.31, "optB88-vdW": 0.55, "RPBE": 0.65, "range": "0.34 eV, 70% of their mean size (0.24 eV without RPBE)"}, "reaction_energy_eV": {"rev-vdW-DF2": -0.12, "r²SCAN+rVV10": -0.27, "optB88-vdW": 0.0, "RPBE": 0.12, "range": "0.39 eV, 306% of their mean size (0.27 eV without RPBE)", "signs": "differ, but only by RPBE's"}, "rates": {"about": "By transition-state theory, at kT/h over the highest in free energy of the top and the two sides, with no tunnelling, diffusion or count of equivalent paths. Where two fragments meet, a constant is per site, and is to be multiplied by both coverages. The adsorbate's atoms vibrate harmonically on a rigid slab, with imaginary modes and those under 50 cm⁻¹ raised to that, which understates the entropy of what is loosely bound.", "°C": [200, 300, 400], "forward": {"rev-vdW-DF2_zero_point_change_to_the_top_eV": -0.17, "rev-vdW-DF2_prefactor_over_the_top_at_300_°C_per_s": "2.1e+12", "log10_rate_constant_per_s": {"rev-vdW-DF2": [9.6, 10.1, 10.5], "r²SCAN+rVV10": [10.8, 11.1, 11.3], "optB88-vdW": [8.3, 9.0, 9.6], "RPBE": [7.2, 8.1, 8.8], "range": [3.6, 3.0, 2.5], "range_without_RPBE": [2.5, 2.1, 1.7]}}, "backward": {"rev-vdW-DF2_zero_point_change_to_the_top_eV": -0.01, "rev-vdW-DF2_prefactor_over_the_top_at_300_°C_per_s": "1.0e+13", "log10_rate_constant_per_s": {"rev-vdW-DF2": [7.2, 8.2, 9.0], "r²SCAN+rVV10": [6.9, 8.0, 8.8], "optB88-vdW": [7.2, 8.2, 9.0], "RPBE": [7.4, 8.4, 9.1], "range": [0.5, 0.4, 0.3], "range_without_RPBE": [0.3, 0.2, 0.2]}}}, "in_rev-vdW-DF2": {"apart": {"CH2NC*": "C to 3 Ru; N to 1 Ru", "CHNC*": "C to 3 Ru; N to 1 Ru; C to 2 Ru", "H*": "H to 3 Ru"}, "along_the_path": {"before": {"eV_against_the_top_on_the_structures_mesh": -0.31, "parting_C3–H4_Å": 1.13, "bonded": "C to 3 Ru; N to 1 Ru; C to 1 Ru"}, "top": {"eV_against_the_top_on_the_structures_mesh": 0.0, "parting_C3–H4_Å": 1.57, "bonded": "C to 3 Ru; N to 1 Ru; C to 2 Ru; H to 1 Ru"}, "after": {"eV_against_the_top_on_the_structures_mesh": -0.54, "parting_C3–H4_Å": 2.9, "bonded": "C to 3 Ru; N to 1 Ru; C to 2 Ru; H to 3 Ru"}}, "at_the_top": {"bonds_to_the_slab_Å": {"C1–Ru(s)": [1.99, 2.03, 2.12], "N2–Ru(s)": [2.19], "C3–Ru(s)": [2.11, 2.23], "H4–Ru(s)": [1.68]}, "own_bonds_Å": {"C1–N2": 1.36, "N2–C3": 1.39, "C3–H5": 1.1}, "bader_charge_e": -0.82, "bader_charges_e": {"C1": -0.01, "N2": -0.99, "C3": 0.14, "H4": -0.04, "H5": 0.08}, "work_function_eV": {"clean": 5.3, "with_it": 5.2}, "d_band_centre_of_the_bonded_atoms_when_clean_eV": -1.46, "largest_move_of_a_slab_atom_Å": 0.14, "wavenumbers_cm-1": "800i 210 265 345 409 456 498 510 617 872 1033 1086 1226 1767 2994", "structure_Å": "C1 0.00 0.00 1.26; N2 -0.79 -0.73 2.09; C3 -0.98 -2.06 1.75; H4 0.36 -2.88 1.75; H5 -1.63 -2.58 2.47; Ru(s) -1.56 -0.75 0.05; Ru(s) -0.12 1.67 0.11; Ru(s) 1.36 -0.77 0.03; Ru(s) -0.09 -3.08 0.14"}}, "run_times": ["a search for a fragment's poses with the learned potential PET-MAD (69 atoms): 264 s on 16 vCPUs (AMD EPYC).", "a search for a step's saddles with the learned potential PET-MAD (69 atoms): 490 s on 16 vCPUs (AMD EPYC).", "rev-vdW-DF2 search for a saddle and its ends in our DFT code, with the learned potential PET-MAD choosing the steps (69 atoms): 333 s on 16 vCPUs (AMD EPYC).", "rev-vdW-DF2 relaxation of a slab in our DFT code (64 atoms): 29 s on 16 vCPUs (AMD EPYC).", "rev-vdW-DF2 single point on a slab in our DFT code, with a search for lower electronic states, 3 runs (64 to 69 atoms): 16 to 336 s each on 16 vCPUs (AMD EPYC).", "r²SCAN+rVV10 single point on a slab in our DFT code, with a search for lower electronic states, 2 runs (64 to 69 atoms): 130 to 202 s each on 16 vCPUs (AMD EPYC).", "optB88-vdW single point on a slab in our DFT code, with a search for lower electronic states, 2 runs (64 to 69 atoms): 32 to 41 s each on 16 vCPUs (AMD EPYC).", "RPBE single point on a slab in our DFT code, with a search for lower electronic states, 2 runs (64 to 69 atoms): 24 to 47 s each on 16 vCPUs (AMD EPYC).", "searches for saddles and their ends with a learned potential, and not DFT (69 atoms): 5 s on one shared H100.", "rev-vdW-DF2 force constants of an adsorbate by finite differences in our DFT code (69 atoms): 491 s on 16 vCPUs (AMD EPYC)."]}